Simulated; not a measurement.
{"material": "amorphous SiO₂/largely crystalline HfO₂ with an oxide layer of 75% Ra and 25% Dy", "family": "dipole layers between amorphous silica and largely crystalline hafnia", "design": {"dopant": "Ra", "codopant": "Dy", "share": 25}, "added_cations_1e14_per_cm2": {"Dy": 1.81, "Ra": 5.44}, "method": "Learned potentials made this structure. NEP89 quenched the two films, and PET-MAD relaxed them, and then, with every mass set to 25 u, melted the middle of the stack at 5000 K, held it at 3200 K for 4.5 ps, cooled it to 1400 K in 9 ps and then to 100 K, and relaxed it. r²SCAN in our DFT code at 500 eV (PAW, Γ point, dipole correction) then relaxed it for up to 12 steps, towards 0.12 eV/Å. Atoms tagged 0 stayed where the potentials put them, and those tagged 2 moved as one body. The undoped stacks' and crystalline oxides' values were calculated beforehand in our DFT code, with the same PAW files. A threshold shift is the vacuum step of a blank, which is the same stack with a layer of HfO₂, less this stack's. The learned potential is poor for open 4f shells, so it melted Y in place of Dy, and only the DFT relaxation tells the two apart. There Dy is trivalent, with its 4f electrons held in the core, so their levels are left out of the gap.", "check_against_measurements": "This method missed its check: for six elements, differences between mean shifts were 0.32 V off, where 0.25 was allowed and predicting no change gives 0.44. That supports a large change's direction, and not its size. The other quantities are unchecked. Measured with Dy alone, in other stacks: about −0.25 V from a 1 nm cap, of which an unknown share reached the interface (Van Elshocht et al., Journal of Vacuum Science and Technology B 27, 209, 2009). No measured shift was compared for Ra.", "limits": "There is no silicon channel, gate metal or fixed charge, and the layer was put at the interface by hand. The potentials have no explicit long-range electrostatics. PET-MAD's energies favour large dipoles more than r²SCAN's do, so it probably exaggerates differences between layers. The slab's free faces can set its gap. The melt's height is fixed by an assumed volume for each oxide, which the added thickness mostly repeats.", "note": "This is one small glass. Its step scatters from glass to glass by 0.6 to 1.2 V, depending on the layer, so only the mean of many is a prediction. A state's shares are as our DFT code divides it among the atoms, and another division would give other shares.", "caution": "Some of these results are doubtful; see the notes after them.", "zero_of_the_shifts": "The blank only adds HfO₂ to HfO₂, which should shift nothing, yet its vacuum step lies 0.26 ± 0.05 V from that of the stack with no layer, for an unknown cause. So the zero of these shifts is unsure by about that much, and those from the blank were mostly more negative than the measured ones.", "threshold_shift_of_all_cells_V": {"mean": -1.025, "standard_error": 0.08, "cells": 124, "mean_from_the_stack_with_no_layer": -0.768}, "r2SCAN": {"vacuum_step_hafnia_less_silica_eV": -0.386, "slab_gap_eV": 3.642, "highest_filled_state_shares": {"Si": 0.01, "O": 0.93, "Hf": 0.03, "Ra": 0.01, "Dy": 0.02}, "lowest_empty_state_shares": {"Si": 0.05, "O": 0.55, "Hf": 0.05, "Ra": 0.3, "Dy": 0.05}, "threshold_shift_V": -1.398, "largest_force_left_eV_per_angstrom": 1.297, "dopants": {"Dy": {"effective_coordination_number": 4.66, "oxygen_bond_angstrom": 2.214, "share_of_its_oxygens_on_Si": 0.33, "share_of_its_oxygens_on_Hf": 0.67}, "Ra": {"effective_coordination_number": 5.18, "oxygen_bond_angstrom": 2.761, "share_of_its_oxygens_on_Si": 0.42, "share_of_its_oxygens_on_Hf": 0.65}}, "Si_O_Si_bridges": 44, "oxygens_on_one_Si": 8, "O_O_bonds": 0}, "structure_from_the_learned_potentials": {"cell_angstrom": [10.5, 10.5, 30.0], "elements": "Si Si Si O O Si O Si O O O O O Si O Si O Si O O O Si O O Si O O O O O Si Si Si O Si Si O Si O O O O Si O Si O O O O O Si Si O O O Si Si O O O Si O O Si O O O O O O O O O O Hf O Hf Hf Hf O O Hf O O O O O O Hf Hf O Hf Hf O O Hf Hf O O Hf Hf Hf O O O Hf O Hf O Hf Hf O O O O O Hf O O Hf O O O O O O O O O O Hf O O O O O Hf O O Hf O O O Hf O Ra Ra Ra O O O O Ra Ra O Dy O Dy O O Ra", "tags": "01111111100001010101110111110010001100111110011111000000000100001001011121112222112112211221212212122121211122121112112211112121121122212122222111111111111111111", "positions_angstrom": [[6.223, 4.49, 6.508], [6.14, 4.742, 9.495], [8.878, 2.046, 10.822], [5.558, 3.588, 10.469], [9.829, 1.06, 11.691], [5.414, 7.846, 9.661], [0.799, 4.85, 9.551], [2.003, 5.229, 10.504], [2.129, 6.759, 10.011], [4.187, 0.811, 5.858], [7.568, 8.087, 5.96], [6.368, 3.982, 8.036], [7.666, 4.291, 5.76], [6.382, 5.696, 14.087], [9.73, 7.758, 7.441], [4.168, 2.889, 10.97], [4.166, 2.169, 8.052], [0.066, 5.992, 12.53], [9.373, 4.705, 7.695], [8.334, 3.271, 11.822], [9.906, 4.979, 13.582], [9.88, 3.594, 14.454], [4.89, 8.663, 6.313], [0.114, 2.241, 13.817], [10.053, 0.757, 13.294], [7.143, 5.467, 12.647], [1.503, 5.337, 12.069], [6.292, 9.127, 10.395], [3.679, 10.112, 8.151], [10.27, 10.38, 7.168], [7.202, 10.2, 9.452], [9.988, 9.17, 8.182], [6.169, 7.696, 6.768], [6.127, 0.39, 8.333], [1.46, 8.796, 12.705], [8.15, 4.921, 11.532], [9.416, 6.224, 5.411], [9.2, 7.764, 5.906], [9.566, 2.899, 9.683], [5.326, 6.181, 9.821], [7.361, 6.164, 15.282], [5.133, 6.724, 13.838], [2.192, 8.361, 9.788], [8.571, 9.499, 8.859], [10.389, 3.931, 8.707], [0.76, 10.091, 13.439], [7.665, 1.02, 10.361], [7.619, 5.06, 10.028], [3.869, 8.37, 9.718], [2.704, 8.385, 13.621], [9.216, 4.729, 6.065], [3.746, 9.859, 6.531], [6.428, 7.874, 8.392], [5.076, 3.48, 5.903], [2.205, 9.547, 5.991], [0.645, 10.102, 5.835], [0.906, 2.618, 6.166], [0.977, 9.071, 8.802], [0.717, 1.18, 5.363], [5.818, 4.217, 14.594], [3.995, 2.358, 6.432], [5.842, 6.102, 6.47], [2.51, 2.918, 6.04], [4.596, 0.791, 8.814], [4.272, 1.308, 10.343], [0.59, 2.769, 7.786], [10.373, 3.712, 5.489], [1.797, 9.098, 11.182], [10.183, 8.895, 5.14], [0.381, 7.536, 12.987], [9.458, 5.901, 11.373], [4.068, 2.752, 12.542], [9.847, 4.64, 23.038], [10.016, 8.782, 19.457], [0.136, 5.415, 17.045], [1.154, 5.783, 21.274], [1.098, 0.505, 23.331], [6.347, 8.414, 24.428], [2.843, 3.167, 24.43], [6.347, 9.887, 23.039], [9.981, 7.11, 16.244], [1.519, 9.556, 19.08], [6.346, 1.915, 22.845], [3.186, 6.071, 19.195], [4.786, 5.891, 21.151], [4.595, 1.87, 24.803], [1.097, 1.875, 24.803], [4.454, 0.715, 21.123], [6.598, 7.093, 20.752], [9.846, 3.169, 24.43], [2.848, 9.89, 23.044], [10.201, 7.082, 20.649], [6.344, 3.166, 24.43], [6.23, 10.405, 18.623], [1.097, 7.123, 24.804], [9.85, 8.418, 24.432], [6.14, 10.244, 20.517], [2.847, 1.918, 22.845], [0.8, 9.669, 17.242], [4.596, 0.503, 23.33], [4.594, 5.752, 23.323], [4.534, 8.519, 14.724], [6.35, 7.164, 22.841], [6.278, 3.376, 18.462], [8.092, 1.871, 24.801], [3.322, 7.439, 20.725], [5.38, 10.248, 14.768], [2.632, 1.765, 20.684], [8.098, 7.121, 24.797], [1.096, 5.757, 23.327], [9.509, 10.387, 20.554], [1.093, 4.318, 24.857], [1.006, 0.311, 21.043], [1.485, 8.221, 20.735], [2.426, 0.857, 18.871], [4.595, 4.312, 24.851], [3.696, 7.107, 17.359], [0.14, 5.992, 19.036], [9.853, 1.92, 22.847], [2.847, 8.416, 24.43], [5.041, 8.506, 20.771], [3.541, 3.433, 19.872], [7.834, 0.743, 21.227], [7.725, 8.764, 20.567], [8.095, 4.313, 24.853], [1.025, 2.979, 20.554], [9.849, 9.89, 23.043], [9.459, 1.052, 19.074], [8.333, 6.04, 21.137], [6.346, 4.637, 23.038], [1.742, 4.575, 19.682], [2.092, 6.461, 16.354], [4.598, 7.119, 24.797], [2.845, 7.167, 22.843], [9.857, 7.169, 22.844], [1.458, 3.99, 17.857], [8.095, 5.752, 23.326], [8.44, 3.21, 15.029], [2.843, 4.64, 23.042], [8.096, 0.502, 23.33], [4.599, 9.56, 24.855], [8.095, 9.562, 24.856], [1.099, 9.566, 24.86], [4.987, 4.723, 19.076], [3.166, 8.876, 16.152], [6.508, 1.657, 13.4], [4.498, 0.847, 17.181], [0.195, 1.748, 17.006], [6.378, 6.261, 18.967], [9.006, 4.396, 17.557], [8.809, 0.3, 14.138], [3.07, 4.028, 10.425], [7.83, 8.384, 17.115], [3.173, 4.463, 14.46], [3.217, 8.534, 18.834], [7.104, 4.374, 16.538], [4.573, 5.166, 17.192], [1.112, 8.335, 15.586], [0.499, 4.025, 15.535], [5.345, 7.766, 16.426], [8.536, 3.357, 20.195]]}, "structure_after_r2SCAN": {"cell_angstrom": [10.5, 10.5, 30.0], "elements": "Si Si Si O O Si O Si O O O O O Si O Si O Si O O O Si O O Si O O O O O Si Si Si O Si Si O Si O O O O Si O Si O O O O O Si Si O O O Si Si O O O Si O O Si O O O O O O O O O O Hf O Hf Hf Hf O O Hf O O O O O O Hf Hf O Hf Hf O O Hf Hf O O Hf Hf Hf O O O Hf O Hf O Hf Hf O O O O O Hf O O Hf O O O O O O O O O O Hf O O O O O Hf O O Hf O O O Hf O Ra Ra Ra O O O O Ra Ra O Dy O Dy O O Ra", "tags": "01111111100001010101110111110010001100111110011111000000000100001001011121112222112112211221212212122121211122121112112211112121121122212122222111111111111111111", "positions_angstrom": [[6.223, 4.49, 6.508], [6.232, 4.738, 9.538], [8.93, 2.025, 10.767], [5.628, 3.568, 10.467], [10.102, 1.147, 11.467], [5.408, 7.829, 9.67], [0.678, 4.662, 9.816], [2.09, 5.226, 10.304], [2.146, 6.572, 9.388], [4.187, 0.811, 5.858], [7.568, 8.087, 5.96], [6.368, 3.982, 8.036], [7.666, 4.291, 5.76], [6.461, 5.418, 14.255], [9.73, 7.758, 7.441], [4.188, 2.912, 10.892], [4.166, 2.169, 8.052], [0.384, 5.806, 12.667], [9.373, 4.705, 7.695], [8.401, 3.178, 11.836], [10.825, 4.598, 13.702], [10.292, 3.274, 14.568], [4.89, 8.663, 6.313], [0.392, 1.924, 13.842], [10.177, 0.644, 13.06], [7.182, 5.359, 12.771], [1.811, 5.622, 11.863], [6.28, 9.11, 10.382], [3.679, 10.112, 8.151], [10.27, 10.38, 7.168], [7.201, 10.199, 9.466], [9.988, 9.17, 8.182], [6.169, 7.696, 6.768], [6.127, 0.39, 8.333], [1.569, 8.566, 12.846], [8.197, 4.817, 11.669], [9.416, 6.224, 5.411], [9.2, 7.764, 5.906], [9.404, 2.876, 9.516], [5.383, 6.17, 9.832], [7.448, 5.844, 15.453], [5.183, 6.434, 14.095], [2.152, 8.185, 9.731], [8.571, 9.499, 8.859], [10.389, 3.931, 8.707], [0.805, 9.939, 13.2], [7.697, 0.948, 10.429], [7.692, 5.085, 10.151], [3.84, 8.318, 9.786], [2.879, 8.369, 13.727], [9.216, 4.729, 6.065], [3.746, 9.859, 6.531], [6.428, 7.874, 8.392], [5.076, 3.48, 5.903], [2.205, 9.547, 5.991], [0.645, 10.102, 5.835], [0.906, 2.618, 6.166], [0.977, 9.071, 8.802], [0.717, 1.18, 5.363], [5.973, 3.891, 14.63], [3.995, 2.358, 6.432], [5.842, 6.102, 6.47], [2.51, 2.918, 6.04], [4.596, 0.791, 8.814], [4.302, 1.31, 10.324], [0.59, 2.769, 7.786], [10.373, 3.712, 5.489], [1.654, 8.424, 11.239], [10.183, 8.895, 5.14], [0.579, 7.28, 13.39], [9.571, 5.703, 11.763], [3.999, 2.802, 12.444], [10.381, 3.878, 23.432], [10.399, 8.49, 20.212], [0.384, 4.786, 17.448], [1.678, 5.205, 21.629], [1.632, -0.257, 23.725], [6.881, 7.652, 24.822], [3.377, 2.405, 24.824], [6.881, 9.126, 23.432], [10.103, 6.444, 16.671], [1.962, 8.919, 19.408], [6.88, 1.153, 23.239], [3.552, 5.381, 19.417], [5.111, 5.084, 21.54], [5.129, 1.108, 25.197], [1.631, 1.114, 25.197], [5.006, -0.026, 21.513], [6.93, 6.14, 21.145], [10.38, 2.407, 24.824], [3.382, 9.128, 23.438], [10.628, 6.528, 21.084], [6.878, 2.404, 24.824], [6.764, 9.791, 19.036], [1.631, 6.362, 25.198], [10.384, 7.656, 24.826], [6.646, 9.352, 20.874], [3.381, 1.156, 23.238], [0.964, 8.946, 17.68], [5.13, -0.258, 23.724], [5.128, 4.99, 23.717], [4.636, 8.251, 14.958], [6.884, 6.402, 23.235], [6.327, 2.644, 18.116], [8.626, 1.109, 25.195], [3.705, 6.64, 21.087], [5.398, 9.998, 14.926], [3.261, 1.118, 21.059], [8.632, 6.359, 25.191], [1.63, 4.995, 23.721], [10.276, 10.3, 21.021], [1.627, 3.556, 25.25], [1.751, -0.286, 21.541], [1.946, 7.568, 21.042], [2.867, 0.18, 19.241], [5.129, 3.55, 25.245], [3.915, 6.643, 17.555], [0.4, 5.381, 19.468], [10.387, 1.158, 23.24], [3.381, 7.654, 24.824], [5.385, 7.675, 21.173], [3.988, 2.756, 20.03], [8.33, -0.178, 21.631], [7.841, 7.697, 20.492], [8.629, 3.551, 25.246], [1.681, 2.362, 21.164], [10.383, 9.128, 23.437], [10.13, 0.904, 19.523], [8.79, 5.302, 21.583], [6.88, 3.875, 23.432], [2.122, 3.887, 20.074], [2.206, 5.903, 16.7], [5.132, 6.357, 25.19], [3.379, 6.405, 23.237], [10.391, 6.408, 23.238], [1.61, 3.304, 18.297], [8.629, 4.99, 23.719], [8.755, 3.108, 14.932], [3.378, 3.878, 23.435], [8.63, -0.26, 23.724], [5.133, 8.798, 25.249], [8.629, 8.8, 25.25], [1.633, 8.804, 25.254], [5.25, 4.042, 19.018], [3.21, 8.261, 16.337], [6.468, 1.42, 13.362], [5.018, 0.238, 17.568], [0.612, 1.15, 17.205], [6.899, 5.176, 19.366], [9.201, 3.764, 17.74], [8.777, 0.227, 13.64], [3.152, 4.027, 10.18], [7.976, 7.607, 17.797], [3.291, 4.229, 14.52], [3.624, 7.879, 19.141], [7.408, 3.909, 16.49], [4.92, 4.861, 17.245], [1.156, 7.672, 15.932], [0.775, 3.479, 15.837], [5.511, 7.605, 16.727], [8.556, 2.956, 20.126]]}, "notes_on_the_results": {"known_limit": "Where our DFT code holds a lanthanide's 4f shell in the core, it uses pslibrary's PAW files with an added f projector. That projector was set by agreement with VASP, so a repeat in VASP isn't wholly independent. "}, "run_times": ["melt and quench of 2 cells with the learned potential PET-MAD, 64 runs (161 atoms): 2,037 to 5,938 s each on 4 vCPUs (AMD EPYC, Intel Xeon).", "r²SCAN relaxation in our DFT code, 127 runs (161 atoms): 320 to 2,757 s each on 16 vCPUs (AMD EPYC, Intel Xeon).", "HSE06 single point in our DFT code, 4 runs (161 atoms): 553 to 1,303 s each on 16 vCPUs (AMD EPYC, Intel Xeon)."]}